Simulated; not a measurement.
{"formula": "Ti4Ge3Si", "space_group": "P2_1/m", "property": "core-level shift in X-ray photoemission", "of": {"line": "Ti 2p", "reference": "titanium, in space group 194"}, "method": {"name": "r²SCAN without spin–orbit coupling, with a core electron lifted to the Fermi level on one atom in a supercell of 64 atoms, and the valence electrons relaxed (ΔSCF). Our own script subtracts the reference crystal's result", "program": "VASP 6.6.1", "known_error": "In our tests on 43 lines of metals it missed the measured shifts by 0.3 eV on average, and Pd's and Pt's in intermetallics were about 0.6 too high."}, "notes": ["The sites of Ti are numbered as the structure lists them, and a value without a site is the mean over its atoms.", "A positive shift is a higher binding energy than the reference's. The initial-state part is from the level's depth in the ground state, and the screening part is positive where the hole is screened less well than in the reference. Satellites, vibrations and surfaces are left out.", "The level's depth is from the crystal's own cell, and the screening part from two runs of the supercell with the same settings, with the hole and without. There the hole's atom is a species of its own, and the others may have softer PAW files.", "The reference was calculated at its measured structure."], "values": {"binding_energy_from_the_fermi_level_eV": 454.09, "binding_energy_shift_eV": 0.29, "initial_state_part_eV": 0.28, "screening_part_eV": 0.02, "binding_energy_from_the_fermi_level_by_site_eV": {"Ti1": 454.1, "Ti2": 454.08, "Ti3": 454.09, "Ti4": 454.09}, "binding_energy_shift_by_site_eV": {"Ti1": 0.3, "Ti2": 0.28, "Ti3": 0.29, "Ti4": 0.29}, "initial_state_part_by_site_eV": {"Ti1": 0.29, "Ti2": 0.26, "Ti3": 0.27, "Ti4": 0.29}, "screening_part_by_site_eV": {"Ti1": 0.02, "Ti2": 0.03, "Ti3": 0.03, "Ti4": 0.0}, "counted_from": "the Fermi level", "reference_counted_from": "the Fermi level"}, "structure": {"cell": {"a": 5.078, "b": 3.701, "c": 13.306, "beta": 90.22}, "sites": [["Ti", "2e", 0.1244, 0.25, 0.3367], ["Ti", "2e", 0.1334, 0.25, 0.8349], ["Ti", "2e", 0.3629, 0.25, 0.5926], ["Ti", "2e", 0.3672, 0.25, 0.0892], ["Ge", "2e", 0.6518, 0.25, 0.7735], ["Ge", "2e", 0.8376, 0.25, 0.5248], ["Ge", "2e", 0.8414, 0.25, 0.0261], ["Si", "2e", 0.6491, 0.25, 0.2731]], "relaxed_in": "r²SCAN", "starting_structure": "an ordered model of a disordered alloy, made by putting other elements into a structure from the Materials Project or the Crystallography Open Database and relaxing it with the learned potential PET-OMat"}, "ground_state": {"method": "r²SCAN", "program": "our DFT code", "energy_above_hull_meV_per_atom": 32, "magnetic_order": "none"}, "run_times": {"this_property": ["VASP, r²SCAN ground state with its core levels, 2 runs: 37 s (2 atoms, 6,776 k-points) and 8.2 min (16 atoms, 352 k-points) on 16 vCPUs (AMD EPYC).", "VASP, r²SCAN ΔSCF core-level binding energy from a ground state and a core-hole run, 5 runs: from 8.3 min (36 atoms, 4×4×4 k-mesh) to 19 min (64 atoms, 30 k-points) on 16 vCPUs (AMD EPYC), summing to 80 min.", "Together these used 24 vCPU-hours.", "Its runs, timed or not, include those on its reference."]}}